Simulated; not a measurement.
{"fragment": "F", "formula": "F", "covered_by": "F*, 10 in the cell, or 10.3 a nm²", "face": "CsCl-type RuSi(110)", "about": "Part of a network of reactions for the thermal atomic layer deposition of RuSi on itself. The slab was cut from the crystal at rev-vdW-DF2's lattice (a = 2.931 Å), and is 6.3 Å thick, with its lowest 50% of atoms held and Ru and Si outermost. In rev-vdW-DF2 it had the lowest surface energy of 8 endings of 5 low-index faces that aren't polar, each in its smallest cell, at chemical potentials midway between those of the film's equilibria with its two neighbouring solids. In rev-vdW-DF2's tests of this slab with Cl, CO and an adatom, a finer k-mesh than the energies' moved an energy of adsorption by up to 0.03 eV (1.5%), a wider cell (where the site was the same) by 0.02 eV (1.1%), and more held layers by 0.04 eV (2.2%), where the percentages are of those energies' mean size. The film is taken to be this form of the crystal, though it may grow in another, or be amorphous.", "method": "Plane-wave PAW DFT in our DFT code. rev-vdW-DF2 made the structures and vibrations, from starts that learned potentials proposed, and r²SCAN+rVV10, optB88-vdW and RPBE are single points on those structures. optB88-vdW is close kin to rev-vdW-DF2, so their agreement shows little. RPBE has no dispersion, so it binds large fragments too weakly, to the slab and to each other. A star marks what is adsorbed. Energies are electronic, with no zero-point energy unless they say so. PET-MAD ran with D3 dispersion. The slab is Ru32Si32, with its lowest 32 atoms held, in a cell of 0.97 nm² by 22.5 Å, with a dipole correction. Its k-mesh is 2×2 shifted for structures and 3×3 for energies, which are extrapolated from a Gaussian smearing of 0.2 eV. Each energy had a search for lower electronic states. rev-vdW-DF2's also tested for a magnet, and the other methods have spin only where it found one. In a bond or a structure the slab's atoms are marked (s) and the layer's (l), and z is from the slab's highest atom under the layer alone. Atoms count as bonded within 1.22 times the sum of their covalent radii plus 0.1 Å, and hollows of different stacking aren't told apart. Wavenumbers are with the slab held still, so by the reduced mass the stretch of a bond to one of its atoms is too low, by up to about half where that atom is much the lighter. The layer is held still too, so the stretch of a heavy atom's bond to one of its light atoms can be several times too low. The layer's copies are spectators, and whatever the equation names is added to them. Every structure has that same count, which stay whole on the slab but are arranged anew, and its energy is taken against the layer alone, as its own search arranged it, which needn't be the lowest way. What is added can squeeze the spectators into the rest of a small cell, which can cost more than on a wide face at this coverage. Only a metal atom that is added, bare or in a complex, may bond to spectators, and not if one of its ligands is their like. Any other bond to one counts as another species, and so as another step. Whether such a layer would form, or last at a process's temperature, isn't tested here.", "the_layer_alone_in_rev-vdW-DF2": {"copies_by_their_bonds": {"F to 1 Si": 10}, "it_rebuilds_the_face": "It moves atoms of the slab by up to about 1.8 Å."}, "known_errors": ["Against 9 binding energies of H, O and small molecules on Ru, Rh and Ir, derived from measurements, the mean absolute error was 0.33 eV (29% of the mean size) in rev-vdW-DF2, 0.49 (43%) in r²SCAN+rVV10, 0.33 (29%) in optB88-vdW and 0.29 (25%) in RPBE. In rev-vdW-DF2, all of them were too strong. RPBE's error is mostly that of NH₃ and two alkanes, which it binds too weakly or not at all. In rev-vdW-DF2, 7 differences between them of over 0.2 eV (0.61 on average) were 25% off, and 100% had the right sign. So rev-vdW-DF2 missed our pass mark (0.2 eV and 25%, with differences under 50% off and 85% right in sign). Trends between faces are barely tested. No measured case had a halogen, a precursor or a large ligand, or was on Mo or a compound.", "That check is of clean faces. Among spectators only two values were checked, water's binding among O on Ru and CO's barrier to burning among O on Rh (with 0.44 of a layer, against the measured 0.5), and the mean absolute error was 0.18 eV (20% of the mean size) in rev-vdW-DF2, 0.33 (37%) in r²SCAN+rVV10, 0.18 (21%) in optB88-vdW and 0.27 (30%) in RPBE. These are too few for a pass.", "A lower arrangement may exist. A fragment that is no step's reactant has seldom had such a start.", "Of 161 random states and tops on covered faces, a search twice as long from another seed found one lower by over 0.1 eV for 29 (18%), by 1.12 eV at most, and only a higher one for 25. It found one for 1 of the 2 that had none.", "In 14 random cases with no spin in the narrower cells, VASP's r²SCAN+rVV10 gave the saddles' heights over their two ends within 0.008 eV of this program's on average (1.0% of their mean size), and 0.04 eV at worst."], "search": "The learned potential PET-MAD relaxed 120 starts, and then 64 changes to the lowest. Another learned potential relaxed the lowest again. DFT relaxed 5 of the proposed structures.", "reaction": "F(g) → F*", "its_energy_eV": {"covered": {"rev-vdW-DF2": -4.31, "r²SCAN+rVV10": -4.09, "optB88-vdW": -4.41, "RPBE": -3.72, "range": "0.69 eV, 17% of their mean size (0.32 eV without RPBE)", "signs": "agree"}, "clean": {"rev-vdW-DF2": -4.7, "r²SCAN+rVV10": -4.51, "optB88-vdW": -4.8, "RPBE": -4.31}}, "rise_from_the_clean_face_eV": {"rev-vdW-DF2": 0.4, "r²SCAN+rVV10": 0.42, "optB88-vdW": 0.39, "RPBE": 0.59, "range": "0.20 eV, 44% of their mean size (0.03 eV without RPBE)", "signs": "agree"}, "in_rev-vdW-DF2": {"bonded": "F to 1 Si", "bonded_on_the_clean_face": "F to 1 Si", "bonds_to_the_slab_Å": {"F1–Si(s)": [1.6]}, "bader_charge_e": -0.83, "work_function_eV": {"the_layer_alone": 6.76, "with_it": 6.92}, "to_the_nearest_spectators_Å": ["F1–F(l) 2.94", "F1–F(l) 2.99", "F1–F(l) 3.12"], "structure_Å": "F1 0.00 0.00 1.26; Si(s) 0.17 -0.03 -0.33; F(l) 2.05 -2.10 1.53; F(l) -1.62 -2.51 1.10; F(l) 1.82 2.54 1.21"}, "doubts": ["Some of these results are doubtful; see the notes after them."], "notes_on_the_results": {"doubts": ["F*, with the layer, moves an atom of the slab by about 2.17 Å, so it doesn't simply lie on the face as that was cut.", "In rev-vdW-DF2 2 of 5 starts of F* didn't stay as they were. The lowest of those moved an atom of the surface by 2.4 Å, 0.39 eV above the given state.", "The layer itself may not last. In rev-vdW-DF2 a structure of it in which one of the slab's atoms left its site lay 0.87 eV lower, and was set aside."]}, "run_times": ["a search for a fragment's layers with the learned potential PET-MAD (84 atoms): 1,757 s on 16 vCPUs (AMD EPYC).", "anneals by molecular dynamics, and relaxations with a learned potential, and not DFT (74 atoms): 110 s on one shared H100.", "relaxations with a learned potential, and not DFT, 2 runs (74 to 75 atoms): 2 to 3 s each on one shared H100.", "rev-vdW-DF2 relaxation of a slab in our DFT code, 10 runs (74 to 75 atoms): 52 to 294 s each on 16 vCPUs (AMD EPYC, Intel Xeon).", "rev-vdW-DF2 single point on a slab in our DFT code, with a search for lower electronic states, 5 runs (74 to 75 atoms): 16 to 373 s each on 16 vCPUs (AMD EPYC, Intel Xeon).", "a search for a fragment's poses with the learned potential PET-MAD (65 atoms): 47 s on 16 vCPUs (AMD EPYC).", "a search for a fragment's poses among spectators with the learned potential PET-MAD (75 atoms): 413 s on 16 vCPUs (Intel Xeon).", "r²SCAN+rVV10 single point on a slab in our DFT code, with a search for lower electronic states, 3 runs (74 to 75 atoms): 93 to 159 s each on 16 vCPUs (AMD EPYC, Intel Xeon).", "optB88-vdW single point on a slab in our DFT code, with a search for lower electronic states, 3 runs (74 to 75 atoms): 36 to 65 s each on 16 vCPUs (AMD EPYC, Intel Xeon).", "RPBE single point on a slab in our DFT code, with a search for lower electronic states, 3 runs (74 to 75 atoms): 24 to 90 s each on 16 vCPUs (AMD EPYC, Intel Xeon).", "rev-vdW-DF2 force constants of an adsorbate by finite differences in our DFT code (75 atoms): 57 s on 16 vCPUs (AMD EPYC)."]}